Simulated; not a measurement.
{"formula": "NaScIn2I6", "space_group": "R3", "property": "orbital make-up of the electronic states", "method": {"name": "r²SCAN+rVV10, with Löwdin's projections of the states", "program": "our DFT code", "known_error": "In our tests on 61 crystals, our DFT code and VASP agreed within 0.05 eV on a centre and 1 point on a share nine times in ten, but another choice of orbitals often changes a share by 10 to 60% of itself, and typically moves a centre by 0.1 eV, or by 0.3 for an early metal's d and 0.7 for a metal's p."}, "notes": ["Our DFT code projects the states on free atoms' orbitals, made orthogonal by Löwdin's method, and our own script averages over energy, so counts and shares are approximate.", "A shell's centre is the mean energy of the middle 80% of its filled states, over all its element's atoms, and its marks are the means around their 10% and 90% points. Its count includes its share of the bonds, so a formally empty shell has one too.", "Energies are from the valence-band top, and states are counted down to −17 eV. A shell may have gaps between its marks, so its centre is a mean and needn't be a level. Weight in a distant band can pull a mark far out, and the centre too.", "The shares of the highest filled and the lowest empty state are means over any states that are degenerate with them. Those within 0.3 eV can differ, since a flatter band nearby can outweigh that state.", "The rest of the states lies in shells that aren't named, such as most elements' outer s, or in no orbital, as between the atoms. Most metals' empty p shells aren't projected on, so their neighbours' counts and shares take in part of that weight.", "The d shell of Sc is wide enough to take in part of the neighbours' states, so its weight in the filled states can be too high.", "These states are calculated without spin–orbit coupling, which would split I 5p and In 5p.", "The remaining notes are on the crystal's structure and ground state.", "The gap of a halide in r²SCAN+rVV10 is typically 25 to 35% too narrow, by our tests.", "With spin–orbit coupling a gap in r²SCAN+rVV10 is usually too narrow, so it needn't be nearer the real one than the gap without."], "values": {"filled_shells": {"Sc 3d": {"electrons_per_atom": 1.6, "centre_eV": null, "lower_mark_eV": null, "upper_mark_eV": -0.9}, "In 5s": {"electrons_per_atom": 2.0, "centre_eV": -2.58, "lower_mark_eV": -4.3, "upper_mark_eV": -0.1}, "In 5p": {"electrons_per_atom": 0.9, "centre_eV": null, "lower_mark_eV": null, "upper_mark_eV": -1.2}, "I 5p": {"electrons_per_atom": 5.4, "centre_eV": -1.97, "lower_mark_eV": -3.5, "upper_mark_eV": -0.8}}, "shares_within_0.3_eV_of_the_valence_band_top_percent": {"I 5p": 63, "In 5s": 32, "Sc 3d": 2, "In 5p": 1, "the rest": 2}, "shares_within_0.3_eV_of_the_conduction_band_bottom_percent": {"Sc 3d": 85, "I 5p": 8, "In 5p": 4, "the rest": 3}, "shares_of_the_highest_filled_state_percent": {"I 5p": 63, "In 5s": 35, "In 5p": 1, "the rest": 2}, "shares_of_the_lowest_empty_state_percent": {"Sc 3d": 88, "In 5p": 6, "I 5p": 3, "the rest": 3}}, "structure": {"cell": {"a": 8.254, "c": 19.847}, "sites": [["Na", "3a", 0, 0, 0], ["Sc", "3a", 0, 0, 0.4946], ["In", "3a", 0, 0, 0.2787], ["In", "3a", 0, 0, 0.7895], ["I", "9b", 0.0143, 0.4185, 0.2411], ["I", "9b", 0.0818, 0.72, 0.0746]], "relaxed_in": "r²SCAN+rVV10", "starting_structure": "a calculated one from the Alexandria database"}, "ground_state": {"method": "r²SCAN+rVV10", "program": "our DFT code", "energy_above_hull_meV_per_atom": 50, "magnetic_order": "none"}, "notes_on_the_results": {"notes": ["Part of Sc 3d lies far down, among the s bands, which pull its lower mark down to −7.2 eV, and can pull its centre too, which comes out at −2.36 eV, so neither is given as a value.", "Part of In 5p lies far down, among the s bands, which pull its lower mark down to −12.2 eV, and can pull its centre too, which comes out at −3.53 eV, so neither is given as a value."]}, "run_times": {"this_property": ["Our DFT code, r²SCAN+rVV10 single point with density of states (10 atoms, 4×4×4 k-mesh, 9×9×9 k-mesh for the density of states): 1.7 min on 16 vCPUs (Intel Xeon)."]}}